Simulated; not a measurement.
{"formula": "RhIn", "space_group": "Pm-3m", "property": "surface energy and work function", "of": {"face": "(1 1 1)", "termination": "half a plane of Rh, with In at 0.93 Å beneath it as cut"}, "method": {"name": "r²SCAN on a slab", "program": "dft", "known_error": "In our r²SCAN tests, work functions were 0.2 eV too low on average and up to 0.7 (37 faces of 16 crystals), and five elements' mean surface energies within 21% of measurement; compounds' are untested."}, "notes": ["The surface stress is rough: in our test on one face of a metal, it went from 0.8 to 1.9 N/m with the mesh and the thickness.", "The cut leaves half of one plane on each side, and a face that ends in a whole plane can have very different values.", "The cut breaks 33.7 Rh–In (2.77 Å), 16.9 In–In (3.20 Å) and 16.9 Rh–Rh (3.20 Å) bonds per nm², for the two new faces together.", "The slab is bare and stoichiometric. A learned potential (PET-OMat) chose its cut and starting positions, from which r²SCAN relaxed it. A reconstruction may have been missed, and no other thickness was tried."], "values": {"surface_energy_J_per_m2": 1.46, "work_function_eV": 4.55, "tensile_surface_stress_averaged_over_directions_N_per_m": 2.5, "outer_atoms_move_out_from_slab_middle_A": {"Rh": -0.35}}, "structure": {"cell": {"a": 3.204}, "sites": [["Rh", "1a", 0, 0, 0], ["In", "1b", 0.5, 0.5, 0.5]], "relaxed_in": "r²SCAN", "starting_structure": "a measured one from the Crystallography Open Database", "slab": {"atoms": 32, "thickness_A": 14.8, "surface_cell": {"a": 4.53, "b": 7.85, "gamma": 90.0}}}, "ground_state": {"method": "r²SCAN", "program": "dft", "energy_above_hull_meV_per_atom": 0, "magnetic_order": "none"}, "notes_on_the_results": {"notes": ["Another cut of this face gives 1.54 J/m², as the mean of its two sides.", "Another cut of this face gives 1.51 J/m²."]}, "run_times": {"this_property": ["The learned potential PET-OMat, screening and relaxations of candidate slabs, 3 runs (at most 112 atoms): from 19 s (1 face) to 46 s (7 faces) on 16 vCPUs (AMD EPYC), summing to 89 s.", "r²SCAN relaxation in a fixed cell, 5 runs (cell with vacuum): from 34 s (14 atoms, 96 k-points, 3 steps) to 3.6 min (32 atoms, 40 k-points, 4 steps) on 16 vCPUs, summing to 9.0 min.", "r²SCAN single point, 4 runs (cell with vacuum): from 16 s (14 atoms, 204 k-points) to 62 s (32 atoms, 84 k-points) on 16 vCPUs (AMD EPYC), summing to 2.3 min.", "r²SCAN single point, 5 runs: from 9 s (2 atoms, 5,184 k-points) to 65 s (16 atoms, 144 k-points, cell with vacuum) on 4 vCPUs, summing to 2.7 min.", "Together these used 3.6 vCPU-hours.", "These runs were for 5 cuts of its faces together."]}}